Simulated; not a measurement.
{"formula": "Na5HfAs3", "space_group": "P2_1/c", "property": "effective masses", "method": {"name": "r²SCAN without spin–orbit coupling or phonons, as the bare bands' conductivity masses, averaged over each edge's carriers at 300 K", "program": "The DFT code and BoltzTraP2 26.3.1"}, "notes": ["A carrier's mass is the harmonic mean over directions.", "The distance to the next band is the least at one k-point, among the states within 0.1 eV of the edge.", "Spin–orbit coupling splits a degenerate valence top, and can make the holes' density-of-states mass lighter.", "Coordinates of k are in the reciprocal axes of the conventional cell.", "The remaining notes are on the crystal's structure and ground state.", "The gap in r²SCAN is typically 20 to 30% too narrow, by our tests."], "caution": "Some of these results are doubtful; see the notes after them.", "structure": {"cell": {"a": 8.419, "b": 7.521, "c": 16.101, "beta": 121.01}, "sites": [["Na", "4e", 0.0023, 0.1624, 0.0812], ["Na", "4e", 0.0844, 0.0069, 0.7626], ["Na", "4e", 0.2594, 0.512, 0.0932], ["Na", "4e", 0.3205, 0.6536, 0.7426], ["Na", "4e", 0.4042, 0.0286, 0.0846], ["Hf", "4e", 0.3386, 0.1418, 0.4136], ["As", "4e", 0.0559, 0.2412, 0.9173], ["As", "4e", 0.3423, 0.707, 0.9299], ["As", "4e", 0.3532, 0.2374, 0.2648]], "relaxed_in": "r²SCAN", "starting_structure": "a measured one from the Crystallography Open Database"}, "values": {"electron_mass_mₑ": 5.5, "electron_masses_by_direction_mₑ": {"along b": 2.0, "at 17° from the normal to the ab plane": 24, "at 17° from a": 47}, "electron_density_of_states_mass_mₑ": 8.7, "effective_density_of_conduction_states_at_300_K_per_cm3": 6.4e+20, "conduction_bottom_at": "near k = (0.5, 0.42, 0)", "distance_to_the_next_conduction_band_eV": 0.0, "hole_mass_mₑ": 1.5, "hole_masses_by_direction_mₑ": {"along b": 0.91, "at 5° from the normal to the bc plane": 2.0, "at 5° from c": 2.3}, "hole_density_of_states_mass_mₑ": 2.5, "effective_density_of_valence_states_at_300_K_per_cm3": 9.6e+19, "valence_top_at": "zone-boundary point k = (0, 0.5, 0)", "distance_to_the_next_valence_band_eV": 0.0}, "ground_state": {"method": "r²SCAN", "program": "dft", "energy_above_hull_meV_per_atom": 0, "magnetic_order": "none"}, "notes_on_the_results": {"notes": ["Two bands meet at the valence top, to within 5 meV."], "on_the_method": {"known_error": "We have no test on bands as narrow as its electrons', whose masses depend strongly on the functional, and whose real carriers often hop as small polarons, while in our tests the holes' masses of nine semiconductors were 13% off HSE06's."}}, "run_times": {"this_property": ["r²SCAN single point with band energies, 7 runs (36 atoms, 12 k-points): from 13 s (bands at 2 k-points) to 2.6 min (bands at 320 k-points) on 16 vCPUs (AMD EPYC), summing to 11 min.", "BoltzTraP2, band interpolation and Boltzmann transport (36 atoms, 8 bands, 630 irreducible k-points): 10 s on 4 vCPUs (AMD EPYC).", "Together these used 3.0 vCPU-hours."]}}